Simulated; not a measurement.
{"formula": "KMgNpTe3", "space_group": "P2_1/m", "property": "band gap", "method": {"name": "HSE06, without phonons or spin–orbit coupling", "program": "dft", "known_error": "We have no test on such magnets, and in our tests on four magnetic dioxides of actinides HSE06 missed the measured gap by 0.3 eV on average."}, "notes": ["Whether the gap is direct is judged in the zone of the magnetic cell, which is twice as large as the crystal's primitive cell and folds its bands.", "Spin–orbit coupling, which is left out, splits a partly filled f shell, and may change this gap markedly.", "The remaining notes are on the crystal's structure and ground state.", "A partly filled 5f shell has several states in r²SCAN, and a calculation can end in one that is up to 0.1 eV per atom above the lowest, with another gap and another ranking of the magnetic orders.", "The ground state's moments on neptunium are the spins alone, without the orbital moments that spin–orbit coupling brings. The real moments on neptunium, and their order, may be quite different, or they may vanish.", "r²SCAN+rVV10 can choose the wrong magnetic order, or give one to a crystal that really has none."], "caution": "Some of these results are doubtful; see the notes after them.", "structure": {"cell": {"a": 9.541, "b": 4.565, "c": 10.46, "beta": 105.01}, "sites": [["K", "2e", 0.2022, 0.25, 0.2327], ["Mg", "2e", 0.0852, 0.25, 0.6066], ["Np", "2e", 0.672, 0.25, 0.1399], ["Te", "2e", 0.0991, 0.25, 0.8705], ["Te", "2e", 0.5451, 0.25, 0.8321], ["Te", "2e", 0.7851, 0.25, 0.4699]], "relaxed_in": "r²SCAN+rVV10", "starting_structure": "a calculated one from the Alexandria database"}, "values": {"band_gap_eV": 1.96, "gap_type": "direct", "least_direct_gap_eV": 1.96, "band_gap_with_spin_orbit_eV": null}, "ground_state": {"method": "r²SCAN+rVV10", "program": "dft", "energy_above_hull_meV_per_atom": null, "band_gap_eV": 1.29, "band_gap_with_spin_orbit_eV": 1.0, "magnetic_order": "antiferromagnetic", "kind_of_order_is_decided_in_this_method": false}, "notes_on_the_results": {"notes": ["HSE06's state is the lower of two that were found with the d or f orbitals filled differently, by 3 meV per atom.", "HSE06 with spin–orbit coupling isn't set up here for magnets. The change that the coupling makes in r²SCAN+rVV10 would leave a gap of 1.68 eV, but what it does to this partly filled shell there needn't hold in HSE06.", "The remaining notes are on the crystal's structure and ground state.", "The ground state's band edges weren't searched for again with spin–orbit coupling, so its gap with that may be too wide.", "A run with spin–orbit coupling can settle in several states, so it was started both afresh and from the saved density of a run without the coupling. The start from the density gives the values with the coupling, since it ended 182 meV per Np atom below the fresh start, which had a gap of 0.62 eV. These starts can't rule out a still lower state. Each run that read the density was on the DFT code, and its time includes a repeat of the run that saved it.", "The magnetic order is undecided, since the states that were compared may fill their orbitals differently."]}, "run_times": {"this_property": ["HSE06 single point with band energies, 2 runs (24 atoms, 15 k-points, bands at 8 k-points, spin-polarised): 48 to 58 min each on 32 vCPUs (Intel Xeon).", "PBEsol+U single point, 2 runs (24 atoms, 6 k-points, spin-polarised): 55 s to 3.8 min each on 4 vCPUs (Intel Xeon).", "PBEsol+U search for the lowest filling of the orbitals (24 atoms, 6 k-points, spin-polarised, light settings): 15 min on 4 vCPUs (Intel Xeon).", "Together these used 58 vCPU-hours."]}}